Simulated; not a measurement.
{"formula": "YMgGa", "space_group": "P6_3/mmc", "property": "orbital make-up of the electronic states", "method": {"name": "r²SCAN, with Löwdin's projections of the states", "program": "our DFT code", "known_error": "In our tests on 61 crystals, our DFT code and VASP agreed within 0.05 eV on a centre and 1 point on a share nine times in ten, but another choice of orbitals often changes a share by 10 to 60% of itself, and typically moves a centre by 0.1 eV, or by 0.3 for an early metal's d and 0.7 for a metal's p."}, "notes": ["Our DFT code projects the states on free atoms' orbitals, made orthogonal by Löwdin's method, and our own script averages over energy, so counts and shares are approximate.", "A shell's centre is the mean energy of the middle 80% of its filled states, over all its element's atoms, and its marks are the means around their 10% and 90% points. Its count includes its share of the bonds, so a formally empty shell has one too.", "Energies are from the Fermi level, and states are counted down to −17 eV. A shell may have gaps between its marks, so its centre is a mean and needn't be a level. Weight in a distant band can pull a mark far out, and the centre too.", "Densities of states are of both spins, and are converged to about 5%, except beside narrow peaks and in dips. Those at the Fermi level are averaged over about 0.1 eV, so beside a steep edge they take in its tail.", "The rest of the states lies in shells that aren't named, such as most elements' outer s, or in no orbital, as between the atoms. Most metals' empty p shells aren't projected on, so their neighbours' counts and shares take in part of that weight.", "The d shell of Y is wide enough to take in part of the neighbours' states, so its weight in the filled states and at the Fermi level can be too high."], "values": {"filled_shells": {"Y 4d": {"electrons_per_atom": 2.5, "centre_eV": -1.91, "lower_mark_eV": -5.3, "upper_mark_eV": -0.4}, "Ga 4s": {"electrons_per_atom": 1.3, "centre_eV": -6.3, "lower_mark_eV": -7.4, "upper_mark_eV": -4.1}, "Ga 4p": {"electrons_per_atom": 2.8, "centre_eV": -1.89, "lower_mark_eV": -4.1, "upper_mark_eV": -0.6}}, "states_at_the_fermi_level_per_eV_per_atom": 0.16, "mean_states_per_eV_per_atom_in_ranges_from_the_fermi_level": {"−1.5 to 0 eV": 0.59, "−0.3 to 0 eV": 0.28, "0 to 0.3 eV": 0.16, "0 to 1.5 eV": 0.43}, "shares_at_the_fermi_level_percent": {"Y 4d": 63, "Ga 4p": 25, "Ga 4s": 1, "the rest": 12}, "states_at_the_fermi_level_per_eV_per_atom_of_its_element": {"Y 4d": 0.3, "Ga 4s": 0.004, "Ga 4p": 0.12}}, "structure": {"cell": {"a": 4.988, "c": 6.14}, "sites": [["Y", "2c", "1/3", "2/3", 0.25], ["Mg", "2a", 0, 0, 0], ["Ga", "2d", "1/3", "2/3", 0.75]], "relaxed_in": "r²SCAN", "starting_structure": "a calculated one from the Open Quantum Materials Database"}, "ground_state": {"method": "r²SCAN", "program": "our DFT code", "energy_above_hull_meV_per_atom": 61, "magnetic_order": "none"}, "notes_on_the_results": {"notes": ["Within 1.5 eV of the Fermi level the density of states, per eV and atom and averaged over about 0.1 eV, is highest (1.01) at −1.40 eV. It stays above half of that from −1.88 to −0.33 eV, which reaches beyond those 1.5 eV. Within 1.5 eV of the Fermi level it is lowest (0.15) at +0.05 eV.", "The remaining notes are on the crystal's structure and ground state.", "The crystal's relaxation began in space group Pnma with 12 atoms in the primitive cell, and ended within 0.03 Å of the higher symmetry of space group P6_3/mmc.", "The crystal lies 61 meV per atom above another structure of this formula, a measured one (COD 2216819) in space group P-62m."]}, "run_times": {"this_property": ["Our DFT code, r²SCAN single point with density of states (6 atoms, 384 k-points, 2,475-point k-mesh for the density of states): 21 s on 4 vCPUs (Intel Xeon)."]}}